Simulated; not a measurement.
{"formula": "CaZrSb2", "space_group": "R3m", "property": "electric field gradients and quadrupole couplings", "method": {"name": "r²SCAN+rVV10", "program": "dft", "known_error": "In our tests on 74 crystals, 83 quadrupole couplings of various elements lay typically 10% from the measured ones, and within 25% four times in five, though small ones can be far off."}, "notes": ["The gradients are for atoms at rest. Vzz is the tensor's principal value of largest size. A coupling is the size of eQVzz/h, for the isotope's tabulated quadrupole moment Q (Stone, IAEA, INDC(NDS)-0833, 2021). A site's number counts its element's sites in the structure's order.", "Spin–orbit coupling is left out, which can move the gradients at and beside Sb. In our tests it moved some heavy elements' by next to nothing, and Bi's in Bi₂Se₃ by over half."], "caution": "Some of these results are doubtful; see the notes after them.", "structure": {"cell": {"a": 4.191, "c": 22.357}, "sites": [["Ca", "3a", 0, 0, 0], ["Zr", "3a", 0, 0, 0.1703], ["Sb", "3a", 0, 0, 0.5767], ["Sb", "3a", 0, 0, 0.7607]], "relaxed_in": "r²SCAN+rVV10", "starting_structure": "a calculated one from the Alexandria database"}, "values": {"sites": {"Ca": {"Vzz_1e21_V_per_m2": -1.67, "asymmetry": 0.0, "isotope": "43Ca", "quadrupole_coupling_size_MHz": 1.65, "highest_NQR_line_MHz": 0.353}, "Zr": {"Vzz_1e21_V_per_m2": -3.29, "asymmetry": 0.0, "isotope": "91Zr", "quadrupole_coupling_size_MHz": 14.0, "highest_NQR_line_MHz": 4.2}, "Sb1": {"Vzz_1e21_V_per_m2": 1.02, "asymmetry": 0.0, "Vzz_axis": "along c", "isotope": "121Sb", "quadrupole_coupling_size_MHz": 13.5, "highest_NQR_line_MHz": 4.04}, "Sb2": {"Vzz_1e21_V_per_m2": -1.33, "asymmetry": 0.0, "Vzz_axis": "along c", "isotope": "121Sb", "quadrupole_coupling_size_MHz": 17.4, "highest_NQR_line_MHz": 5.22}}}, "ground_state": {"method": "r²SCAN+rVV10", "program": "dft", "energy_above_hull_meV_per_atom": 63, "magnetic_order": "none"}, "notes_on_the_results": {"notes": ["By Löwdin's projections, Sb1's p orbital along the axis of Vzz holds 1.32 electrons, and the two across it 1.33 each on average; Sb2's p orbital along the axis of Vzz holds 1.33 electrons, and the two across it 1.30 each on average. These counts move charge from anions to cations, so they compare only between sites with like neighbours, and to about 0.03 electron. In our tests an imbalance of under 0.2 electron followed the gradient poorly.", "At Ca and Zr, a coarser mesh of k-points may change the gradient by up to a quarter, or by 0.04 × 10²¹ V/m² where it is small.", "The remaining notes are on the crystal's structure and ground state.", "The crystal lies 63 meV per atom above another structure of this formula, one from Alexandria in space group R-3m."]}, "run_times": {"this_property": ["r²SCAN+rVV10 single point with electric field gradients, 2 runs (4 atoms): 10 s (4,000 k-points) and 14 s (10,584 k-points) on 16 vCPUs (AMD EPYC).", "r²SCAN+rVV10 single point (4 atoms, 2,048 k-points): 76 s on 4 vCPUs (Intel Xeon).", "Together these used 11 vCPU-minutes."]}}